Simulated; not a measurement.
{"formula": "Sr2Ag3Zn4Sn", "space_group": "P-4m2", "property": "Mössbauer parameters", "of": {"nucleus": "119Sn"}, "method": {"name": "r²SCAN", "program": "dft", "known_error": "In our tests its isomer shifts missed 27 measured ones by 0.12 mm/s on average, and its splittings were typically a quarter off, and too large for tin(II)."}, "notes": ["The parameters are for atoms at rest. Velocities are for the γ ray of 23.87 keV. The splitting has the sign of eQVzz, for the excited level's tabulated quadrupole moment Q of −132 mb (Stone, IAEA, INDC(NDS)-0833, 2021).", "The isomer shift is against CaSnO₃ or SnO₂, from the density at the nucleus by a straight line that is fitted to the measured shifts of 27 sites. How well it ranks similar crystals hasn't been tested.", "Spin–orbit coupling is left out, which can move the gradients at and beside Sn. In our tests it moved some heavy elements' by next to nothing, and Bi's in Bi₂Se₃ by over half."], "structure": {"cell": {"a": 4.46, "c": 11.126}, "sites": [["Sr", "2g", 0, 0.5, 0.2538], ["Ag", "1a", 0, 0, 0], ["Ag", "2g", 0, 0.5, 0.6254], ["Zn", "1c", 0.5, 0.5, 0.5], ["Zn", "1d", 0, 0, 0.5], ["Zn", "2g", 0, 0.5, 0.8579], ["Sn", "1b", 0.5, 0.5, 0]], "relaxed_in": "r²SCAN", "starting_structure": "a calculated one from the Alexandria database"}, "values": {"sites": {"Sn": {"isomer_shift_mm_per_s": 1.92, "quadrupole_splitting_mm_per_s": 0.86, "Vzz_1e21_V_per_m2": -10.4, "asymmetry": 0, "Vzz_axis": "along c"}}}, "ground_state": {"method": "r²SCAN", "program": "dft", "energy_above_hull_meV_per_atom": 80, "magnetic_order": "none"}, "notes_on_the_results": {"notes": ["By Löwdin's projections, Sn's valence shell holds 1.57 s and 3.59 p electrons, of which the p orbital along the axis of Vzz holds 1.25 electrons, and the two across it 1.17 each on average. These counts move charge from anions to cations, so they compare only between sites with like neighbours, and to about 0.03 electron. In our tests an imbalance of under 0.2 electron followed the gradient poorly. In a few test crystals an s electron was worth about +3.6 mm/s of shift, and a p electron −0.4."]}, "run_times": {"this_property": ["r²SCAN single point with electric field gradients (10 atoms, 1,690 k-points): 30 s on 16 vCPUs (AMD EPYC).", "r²SCAN single point with electric field gradients (10 atoms, 784 k-points): 59 s on 4 vCPUs (AMD EPYC).", "r²SCAN single point (10 atoms, 384 k-points): 55 s on 4 vCPUs (AMD EPYC).", "Together these used 16 vCPU-minutes."]}}